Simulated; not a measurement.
{"formula": "CaAgVO4", "space_group": "Pnma", "property": "Seebeck coefficient against doping and temperature", "of": {"carriers": "electrons"}, "method": {"name": "Boltzmann equation at a constant relaxation time, on r²SCAN's bands with spin–orbit coupling", "program": "The DFT code and BoltzTraP2 26.3.1", "known_error": "In our only tests with gaps over 1 eV in r²SCAN, on three oxides and TiCoSb, whose gaps reach 2.2 eV, it fell short of all 14 measured coefficients, typically by a third. Our checks add no k-points between the lines that a note describes, so a value can occasionally be off by several times what they show, above all where many bands cross near an edge, as in a supercell."}, "notes": ["Each mass is that of one parabolic band with as many electrons and the same conductivity or Seebeck coefficient.", "The values without an axis are for grains of all orientations side by side.", "While one sign of carrier conducts, the coefficient depends on how the relaxation time changes with energy, and not on its length. The second set of values has scattering in proportion to the density of states, which in doped crystals missed measurements by more, nearly always falling short, and sometimes had the wrong sign.", "The highest power factor is sought among the dopings of 10¹⁷ to 10²¹ per cm³ that give the coefficient the carriers' own sign, and leave the Fermi level within 0.5 eV of the gap.", "Doping only moves the Fermi level in the static crystal's bands, which is crude at 10²¹ per cm³. Phonon drag and polarons are left out, and whether the crystal can be so doped or so heated isn't calculated.", "The remaining notes are on the crystal's structure and ground state.", "r²SCAN puts Cu's and Ag's filled d levels too high, so such a compound's gap is typically 0.8 to 1.5 eV too narrow, and can close."], "values": {"net_doping_per_cm3": [1e+18, 1e+19, 1e+20, 1e+21], "seebeck_coefficient_microvolt_per_K": {"300 K": [-604, -406, -216, -70], "600 K": [-701, -502, -307, -132], "900 K": [-755, -557, -360, -172]}, "seebeck_coefficient_with_scattering_by_density_of_states_microvolt_per_K": {"300 K": [-544, -347, -159, -14], "600 K": [-634, -436, -240, -65], "900 K": [-692, -493, -296, -111]}, "seebeck_coefficient_by_axis_microvolt_per_K": {"a": {"300 K": [-615, -418, -228, -89], "600 K": [-722, -524, -328, -153], "900 K": [-772, -574, -376, -186]}, "b": {"300 K": [-601, -403, -212, -54], "600 K": [-682, -484, -287, -102], "900 K": [-731, -532, -335, -144]}, "c": {"300 K": [null, null, null, -38], "600 K": [-674, -476, -280, -111], "900 K": [-742, -544, -348, -170]}}, "conductivity_over_relaxation_time_1e18_per_ohm_m_s": {"300 K": [0.017, 0.17, 1.6, 11], "600 K": [0.012, 0.12, 1.2, 9.0], "900 K": [0.0086, 0.085, 0.84, 7.1]}, "conductivity_over_relaxation_time_by_axis_1e18_per_ohm_m_s": {"a": {"300 K": [0.022, 0.22, 2.1, 18], "600 K": [0.018, 0.18, 1.8, 15], "900 K": [0.014, 0.14, 1.4, 13]}, "b": {"300 K": [0.018, 0.18, 1.7, 11], "600 K": [0.012, 0.12, 1.1, 7.9], "900 K": [0.0075, 0.075, 0.73, 5.7]}, "c": {"300 K": [null, null, null, 5.0], "600 K": [0.0062, 0.062, 0.59, 3.9], "900 K": [0.0041, 0.04, 0.39, 3.1]}}, "fermi_level_above_the_conduction_band_bottom_eV": {"300 K": [-0.12, -0.06, 0.01, 0.12], "600 K": [-0.3, -0.18, -0.06, 0.09], "900 K": [-0.52, -0.34, -0.16, 0.04]}, "conductivity_mass_in_electron_masses": {"300 K": [1.7, 1.7, 1.8, 2.5], "600 K": [2.4, 2.4, 2.4, 3.1], "900 K": [3.3, 3.3, 3.4, 4.0]}, "seebeck_mass_in_electron_masses": {"300 K": [2.4, 2.4, 2.4, 2.4], "600 K": [2.5, 2.5, 2.5, 2.6], "900 K": [2.5, 2.5, 2.5, 2.5]}, "highest_power_factor_over_relaxation_time_1e10_W_per_m_K2_s": {"300 K": 8.3, "600 K": 17, "900 K": 21}, "doping_at_that_power_factor_per_cm3": {"300 K": 2e+20, "600 K": 6e+20, "900 K": 9e+20}, "seebeck_coefficient_at_that_power_factor_microvolt_per_K": {"300 K": -154, "600 K": -168, "900 K": -181}, "gap_of_these_bands_eV": 2.49}, "structure": {"cell": {"a": 7.035, "b": 5.896, "c": 9.346}, "sites": [["Ag", "4c", 0.2166, 0.25, 0.062], ["Ca", "4c", 0.4988, 0.25, 0.7651], ["V", "4c", 0.2417, 0.25, 0.3967], ["O", "4c", 0.0316, 0.25, 0.4844], ["O", "4c", 0.4191, 0.25, 0.5207], ["O", "8d", 0.2434, 0.509, 0.79]], "relaxed_in": "r²SCAN", "starting_structure": "a calculated one from the Materials Cloud three-dimensional crystals database, as copied in the data set Massive Atomic Diversity"}, "ground_state": {"method": "r²SCAN", "program": "dft", "energy_above_hull_meV_per_atom": 0, "magnetic_order": "none"}, "notes_on_the_results": {"notes": ["The bands have a gap of 2.49 eV, against a gap of 2.51 eV without spin–orbit coupling.", "Within 0.3 eV of their bottom, the conduction bands have minima at the zone-boundary point k = (0, 0, 0.5) (one valley, shared by 2 bands) and at Γ (one valley, 0.19 eV higher). Here k is in the reciprocal axes of the conventional cell. Valleys with a barrier of under 15 meV between them count as one. Where two bands cross, the interpolation can make the crossing look like a valley.", "The sums count the calculated bands' states within 1.2 eV of the band edges, with BoltzTraP2's limit on the Fermi function's argument (fd._FD_XMAX) set to 60. For the second set, our script finds the mean squared velocity at each energy in bins of 0.005 meV, on up to eight randomly shifted k-meshes.", "BoltzTraP2 interpolated the bands from 450 k-points that symmetry leaves distinct, and misses further points near the edges by about 2 meV. The crystal's lattice planes lie up to 9.3 Å apart, so each k-point near a band edge was put on a line of 12 across the zone, at right angles to those planes. As a check, the sums were repeated with lines of half as many, and with a Fourier series that is smoother from one line to the next, each time with other random shifts. That changes the given tables of Seebeck coefficients and conductivities by 5% or less, with a coefficient's size taken as at least 86 μV/K and at most 500. Any that it changes by over 5%, or doesn't give, is null, as is an axis's coefficient wherever its conductivity is. So is any mass or power factor that rests on one, or itself changes by over 10%, or whose best doping isn't settled."]}, "run_times": {"this_property": ["r²SCAN+SOC single point with band energies, 4 runs (28 atoms, 24 k-points): from 49 s (bands at 26 k-points) to 1.7 min (bands at 78 k-points) on 16 vCPUs (AMD EPYC), summing to 5.1 min.", "r²SCAN+SOC single point with band energies, 2 runs (28 atoms, 24 k-points): 6.6 min (bands at 121 k-points) and 7.0 min (bands at 120 k-points) on 16 vCPUs (Intel Xeon).", "BoltzTraP2, band interpolation and Boltzmann transport, 3 runs (28 atoms, 22 bands): from 15 s (450 irreducible k-points) to 22 s (290 irreducible k-points) on 4 vCPUs (AMD EPYC), summing to 54 s.", "BoltzTraP2, band interpolation and search for valleys (28 atoms, 22 bands, 215 irreducible k-points): 2 s on 4 vCPUs (AMD EPYC).", "Together these used 5.0 vCPU-hours."]}}